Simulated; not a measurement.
{"title": "B(CH₃)₃(g) → B(CH₃)₂* + CH₃*, at an adatom and the nearest rest atom (bare Ge and bare Ge) on Ge(111)-2×2 with adatoms", "sort": "dissociative adsorption", "process": "epitaxy on Ge from the vapour, or its doping, pretreatment or contamination", "equation": "B(CH₃)₃(g) → B(CH₃)₂* + CH₃*", "surface": "Ge(111)-2×2 with adatoms: one adatom over a second-layer atom (the T4 site) and one rest atom in each 2×2 unit, as a model of the clean face's larger reconstruction. It is clean. The site is an adatom and the nearest rest atom (Ge and Ge), which are bare. In the equation, * marks a group on the surface.", "molecules": ["trimethylborane"], "series": [{"series": "dissociative adsorption, as the reaction changes (crystal: Ge; face: (111)-2×2 with adatoms; cover of the other sites: none; at an adatom and the nearest rest atom (bare Ge and bare Ge))", "what_changes": "the reaction", "here": "B(CH₃)₃(g) → B(CH₃)₂* + CH₃*"}, {"series": "dissociative adsorption, as the crystal changes (reaction: B(CH₃)₃(g) → B(CH₃)₂* + CH₃*; face: (111)-2×2 with adatoms; cover of the other sites: none; site: an adatom and the nearest rest atom)", "what_changes": "the crystal", "here": "Ge, at an adatom and the nearest rest atom (bare Ge and bare Ge)"}], "method": {"slab": "The slab has 8 atomic layers, and was built at the bulk's r²SCAN+rVV10 lattice constants. Its lowest two layers are held, as is the underside's ending of H. The top's reconstruction and cover were chosen, and weren't tested against others. For this record DFT relaxed all but the 36 held atoms of the slab's 111 (Ge₉₉H₁₂), in a periodic cell of 13.86 by 13.86 Å at 60° (1.66 nm²) that is 30 Å high.", "dft": "Plane-wave PAW DFT in our DFT code, with a cutoff of 510 eV (around which the plane waves fade out), a 2×2 mesh of k-points shifted from Γ by 0.5 and 0.5 of a step, Gaussian smearing of 0.02 eV and a dipole correction. Each gas is one molecule in a box, at the same cutoff. Structures were converged on r²SCAN+rVV10's own forces, to 0.03 eV/Å unless a doubt says otherwise, by our optimiser, in which a learned potential only chooses the next point. Each energy is then a single point with a search for lower electronic states, magnetic ones included. The values in HSE06-D3(BJ), rev-vdW-DF2 and RPBE are such single points on r²SCAN+rVV10's structures, and not those methods' own minima or saddles. RPBE has no dispersion term, so can put a state that dispersion binds, as it does a large adsorbed molecule, far too high.", "search": "Paths were searched with the potential PET-MAD (PET-MAD-S 1.6, learned from r²SCAN without spin), with D3(BJ) added. From 4 choices of reacting atoms it relaxed 102 poses with the bonds half made, tried to climb from 14 of them to saddles, and drove the bonds from 10 other starts, and found 19 paths, repeats included. The choices were of these sorts: B(CH₃)₂ goes to the Ge adatom and CH₃ to the Ge rest atom; B(CH₃)₂ goes to the Ge rest atom and CH₃ to the Ge adatom. 3 of the lowest paths were then tried in DFT. The record gives one that runs downhill from the gas if there is one, and otherwise the lowest, preferring those without side reactions. Each saddle has a negative curvature in DFT, and was followed down on both sides. A lower path, or another reaction altogether, may exist. Any barrier between the gas and the path's start wasn't searched for in DFT.", "zero_point_terms": "They are harmonic, from the vibrations of 18 atoms at and around the reacting bonds, with all the others held. Each is for r²SCAN+rVV10's own states, and needn't suit a method whose value is between others. None is given for a value whose free molecule isn't wholly among those atoms.", "warnings": "The optimiser's points go through the program's interface for dynamics, which can warn of a trajectory's energy whenever the search jumps to an unrelated structure. A real change of electronic state at a given structure shows against its single point, and is then listed as a doubt."}, "known_errors": ["This sort of step missed our check against measurements. Against 3 measured activation energies of hydrides' and HCl's sticking on Si(001) and Ge(001), with zero-point terms added and the lowest of our mechanisms for each, r²SCAN+rVV10 was off by 0.33 eV on average (98% of their mean size), and too low in each. On the same structures the error was 0.26 eV (77%) in HSE06-D3(BJ), 0.21 eV (62%) in rev-vdW-DF2, 0.19 eV (57%) in RPBE. An apparent activation energy of sticking is only a rough measure of the saddle's energy from the gas.", "In 94 random steps of this kind, a second search with two to four times the tries found a path more than 0.1 eV lower, or one with no barrier, in 6, where barriers averaged 1.0 eV. Six slower ones hadn't ended, and neither search can find a mechanism that wasn't among its routes.", "On our structures, mostly of non-metals, VASP's single points repeated 133 of r²SCAN+rVV10's barriers to 0.008 eV on average (1% of their mean size), and 159 reaction energies to 0.012 eV (1%). A finer k-mesh moved such values by under 0.01 eV on average (under 1%), and by 0.17 eV at most.", "Energies are electronic ones, extrapolated to no smearing, with no zero-point, thermal or entropy terms and no spin–orbit coupling. They hold for this slab and coverage, and the slab's size wasn't varied for this case."], "reacting_bonds": {"site_and_mechanism": "B(CH₃)₂ goes to the Ge rest atom and CH₃ to the Ge adatom", "bonds_to_form": ["B112–Ge3", "C113–Ge110"], "bonds_to_break": ["B112–C113"], "bonds_free_to_break_or_stay": ["Ge110–Ge4"]}, "outcome": "One saddle was found on the path.", "values": [{"quantity": "barrier", "definition": "The energy of the saddle less that of the path's start.", "eV": {"r²SCAN+rVV10": 1.03, "HSE06-D3(BJ)": 0.96, "rev-vdW-DF2": 1.11, "RPBE": 1.21}, "agreement": "The slab's 3 methods with dispersion span 0.15 eV, or 15% of r²SCAN+rVV10's value.", "zero_point_term_to_add_eV": {"r²SCAN+rVV10": -0.04}}, {"quantity": "saddle's energy from the gas", "definition": "The energy of the saddle less that of the reactants apart. It's negative where the saddle lies below the gas's level.", "eV": {"r²SCAN+rVV10": 0.58, "HSE06-D3(BJ)": 0.42, "rev-vdW-DF2": 0.74, "RPBE": 1.61}, "agreement": "The slab's 3 methods with dispersion agree on the sign, and span 0.32 eV, or 55% of r²SCAN+rVV10's value. RPBE, without dispersion, has the same sign as r²SCAN+rVV10."}, {"quantity": "reverse barrier", "definition": "The energy of the saddle less that of the path's end.", "eV": {"r²SCAN+rVV10": 1.2, "HSE06-D3(BJ)": 1.2, "rev-vdW-DF2": 1.0, "RPBE": 1.32}, "agreement": "The slab's 3 methods with dispersion span 0.20 eV, or 17% of r²SCAN+rVV10's value.", "zero_point_term_to_add_eV": {"r²SCAN+rVV10": -0.04}}, {"quantity": "largest rise", "definition": "Each method's own largest rise from one state to a later one, between the reactants and the products, among the states that it calculated. In r²SCAN+rVV10 it's from the path's start to the saddle.", "eV": {"r²SCAN+rVV10": 1.03, "HSE06-D3(BJ)": 0.96, "rev-vdW-DF2": 1.11, "RPBE": 1.61}, "agreement": "The slab's 3 methods with dispersion span 0.15 eV, or 15% of r²SCAN+rVV10's value.", "zero_point_term_to_add_eV": {"r²SCAN+rVV10": -0.04}}, {"quantity": "adsorption energy", "definition": "The energy of the path's start less that of the reactants apart. It's negative where the gas binds, before it reacts. Only places near the reacting sites were searched.", "eV": {"r²SCAN+rVV10": -0.45, "HSE06-D3(BJ)": -0.54, "rev-vdW-DF2": -0.38, "RPBE": 0.4}, "agreement": "The slab's 3 methods with dispersion agree on the sign, and span 0.16 eV, or 36% of r²SCAN+rVV10's value. RPBE, without dispersion, has the opposite sign to r²SCAN+rVV10."}, {"quantity": "reaction energy", "definition": "The energy of the path's end less that of the reactants apart. It's negative where the step releases energy. The product is the minimum in which this path ends, and may not be the lowest.", "eV": {"r²SCAN+rVV10": -0.63, "HSE06-D3(BJ)": -0.78, "rev-vdW-DF2": -0.26, "RPBE": 0.29}, "agreement": "The slab's 3 methods with dispersion agree on the sign, and span 0.52 eV, or 83% of r²SCAN+rVV10's value. RPBE, without dispersion, has the opposite sign to r²SCAN+rVV10."}, {"quantity": "reaction energy to the lowest product found", "definition": "The same equation's energy, to the lowest product of a separate search over sites and conformers, which a learned potential proposed and DFT relaxed. No path to that product was calculated. This case's series take this value. Its route or site, before it relaxed: B(CH₃)₂ goes to the Ge adatom and CH₃ to the Ge rest atom. In it Ge3 is bonded to C113, Ge15, Ge14 and Ge17; Ge110 is bonded to B112, Ge2, Ge6, Ge16 and Ge4; B112 is bonded to C117, C121, Ge110 and Ge4; C113 is bonded to H114, H115, H116 and Ge3.", "eV": {"r²SCAN+rVV10": -0.91, "HSE06-D3(BJ)": -1.07, "rev-vdW-DF2": -0.54, "RPBE": 0.2}, "agreement": "The slab's 3 methods with dispersion agree on the sign, and span 0.53 eV, or 58% of r²SCAN+rVV10's value. RPBE, without dispersion, has the opposite sign to r²SCAN+rVV10."}], "rate_constants": {"about": "log₁₀ of rates in s⁻¹ over one saddle at one site, by harmonic transition-state theory. Each takes its method's energies, and r²SCAN+rVV10's quantum vibrations of the atoms that the zero-point terms cover, with those under 50 cm⁻¹ raised to that. The spread is that of the methods with dispersion. It isn't the whole error, since tunnelling, other paths, anharmonic motion and the other atoms' entropy are left out. None is given where a barrier is too low for the theory, or from a molecule that the method binds by under 3kT. They haven't been checked against measurements, and aren't rates of growth or etching.", "tables": [{"of": "From the path's start over the saddle. The molecule can desorb instead, so this doesn't rank gases by how readily they react.", "rates": [{"celsius": 300, "log10_per_second": {"r²SCAN+rVV10": 4.0, "HSE06-D3(BJ)": 4.6, "rev-vdW-DF2": 3.3, "RPBE": null}, "spread_in_decades": 1.3}, {"celsius": 400, "log10_per_second": {"r²SCAN+rVV10": 5.3, "HSE06-D3(BJ)": 5.8, "rev-vdW-DF2": 4.7, "RPBE": null}, "spread_in_decades": 1.1}, {"celsius": 500, "log10_per_second": {"r²SCAN+rVV10": 6.3, "HSE06-D3(BJ)": 6.8, "rev-vdW-DF2": 5.8, "RPBE": null}, "spread_in_decades": 1.0}]}, {"of": "Backwards from the path's end over the saddle.", "rates": [{"celsius": 300, "log10_per_second": {"r²SCAN+rVV10": 2.6, "HSE06-D3(BJ)": 2.6, "rev-vdW-DF2": 4.4, "RPBE": 1.5}, "spread_in_decades": 1.8}, {"celsius": 400, "log10_per_second": {"r²SCAN+rVV10": 4.2, "HSE06-D3(BJ)": 4.2, "rev-vdW-DF2": 5.7, "RPBE": 3.3}, "spread_in_decades": 1.5}, {"celsius": 500, "log10_per_second": {"r²SCAN+rVV10": 5.3, "HSE06-D3(BJ)": 5.3, "rev-vdW-DF2": 6.6, "RPBE": 4.5}, "spread_in_decades": 1.3}]}]}, "states": {"about": "All of these are r²SCAN+rVV10's, unless a key names another method. An atom's number is its place in the cell, and a bonded neighbour is any atom within about 1.3 times the sum of the covalent radii, which at a saddle can be a mere contact. Energies count from the surface before the step, with any arriving gas far away. An imaginary wavenumber is from DFT's curvature along a direction that the optimiser's model gave, so its size is a lower limit. Stiff vibrations are the harmonic ones above 1300 cm⁻¹, of the atoms around the reacting bonds alone. Bader's charges are left out where their basins were doubtful, and on a slab with covalent bonds between like atoms, where their signs can mislead. Löwdin's are on another scale, and are too positive by the electrons that their orbitals miss, as their mean shows. A slab's gap and edges are those of the whole thin slab at its k-points, surface states and underside included, so they aren't the material's own. Those points omit Γ, so they can overstate even the slab's gap, and serve only to compare states. Where a molecule has no bound empty level, its LUMO is a state of its box. The dipole is the whole cell's, and is positive where its positive end is on top.", "in_order": [{"state": "the surface before the step", "is": "a minimum", "lengths_Å": {"Ge110–Ge4": 2.63}, "bonded_neighbours_Å": {"Ge3": "Ge14 2.48, Ge17 2.48, Ge15 2.48", "Ge4": "Ge16 2.49, Ge13 2.50, Ge18 2.50, Ge110 2.63", "Ge110": "Ge16 2.59, Ge2 2.62, Ge4 2.63, Ge6 2.63"}, "loewdin_charges_e": {"Ge3": -0.09, "Ge4": 0.03, "Ge110": 0.11, "mean of all atoms": 0.03}, "gap_eV": {"r²SCAN+rVV10": 0.6, "HSE06-D3(BJ)": 0.87}, "band_edges_from_the_vacuum_eV": {"r²SCAN+rVV10": {"highest_filled": -4.81, "lowest_empty": -4.21}, "HSE06-D3(BJ)": {"highest_filled": -4.88, "lowest_empty": -4.01}}, "dipole_e_Å": -0.26}, {"state": "the arriving gas", "is": "a molecule of BC₃H₉", "lengths_Å": {"B112–C113": 1.57}, "stiff_vibrations_per_cm": [1317, 1442, 1470, 2993, 3061, 3101], "bonded_neighbours_Å": {"B112": "C121 1.57, C117 1.57, C113 1.57", "C113": "H115 1.09, H116 1.09, H114 1.10, B112 1.57"}, "loewdin_charges_e": {"B112": 0.45, "C113": -0.63, "mean of all atoms": 0.03}, "homo_lumo_gap_eV": {"r²SCAN+rVV10": 6.68, "HSE06-D3(BJ)": 7.56}}, {"state": "the path's start", "is": "a minimum", "energy_eV": -0.45, "lengths_Å": {"B112–Ge3": 2.33, "C113–Ge110": 3.61, "B112–C113": 1.6, "Ge110–Ge4": 2.62}, "stiff_vibrations_per_cm": [1455, 1461, 2972, 3030, 3056], "bonded_neighbours_Å": {"Ge3": "B112 2.33, Ge14 2.46, Ge15 2.46, Ge17 2.46", "Ge4": "Ge13 2.50, Ge18 2.50, Ge16 2.50, Ge110 2.62", "Ge110": "Ge16 2.60, Ge4 2.62, Ge2 2.62, Ge6 2.63", "B112": "C117 1.60, C113 1.60, C121 1.60, Ge3 2.33", "C113": "H114 1.09, H116 1.10, H115 1.10, B112 1.60"}, "loewdin_charges_e": {"Ge3": 0.11, "Ge4": 0.03, "Ge110": 0.14, "B112": 0.16, "C113": -0.59, "mean of all atoms": 0.03}, "gap_eV": {"r²SCAN+rVV10": 0.6, "HSE06-D3(BJ)": 0.88}, "dipole_e_Å": -0.48}, {"state": "the saddle", "is": "a saddle", "energy_eV": 0.58, "lengths_Å": {"B112–Ge3": 2.18, "C113–Ge110": 2.22, "B112–C113": 1.96, "Ge110–Ge4": 3.6}, "angles_deg": {"C113–B112–Ge3": 103, "B112–C113–Ge110": 142, "Ge4–Ge110–C113": 170}, "imaginary_wavenumber_per_cm": 544, "stiff_vibrations_per_cm": [1304, 1394, 3031, 3211, 3274], "bonded_neighbours_Å": {"Ge3": "B112 2.18, Ge15 2.43, Ge17 2.45, Ge14 2.46", "Ge4": "Ge16 2.44, Ge13 2.46, Ge18 2.46", "Ge110": "C113 2.22, Ge6 2.61, Ge2 2.64, Ge16 3.00", "B112": "C121 1.59, C117 1.59, C113 1.96, Ge3 2.18", "C113": "H114 1.08, H115 1.08, H116 1.09, B112 1.96, Ge110 2.22"}, "loewdin_charges_e": {"Ge3": 0.09, "Ge4": 0.09, "Ge110": 0.18, "B112": 0.12, "C113": -0.61, "mean of all atoms": 0.03}, "gap_eV": {"r²SCAN+rVV10": 0.52, "HSE06-D3(BJ)": 0.78}, "dipole_e_Å": -0.13}, {"state": "the path's end", "is": "a minimum", "energy_eV": -0.63, "lengths_Å": {"B112–Ge3": 2.08, "C113–Ge110": 1.97, "B112–C113": 4.78, "Ge110–Ge4": 2.6}, "stiff_vibrations_per_cm": [1441, 1442, 3035, 3134, 3136], "bonded_neighbours_Å": {"Ge3": "B112 2.08, Ge17 2.43, Ge15 2.44, Ge14 2.44", "Ge4": "Ge16 2.47, Ge13 2.52, Ge18 2.52, Ge110 2.60", "Ge110": "C113 1.97, Ge4 2.60, Ge2 2.60, Ge6 2.60, Ge16 2.90", "B112": "C121 1.55, C117 1.55, Ge3 2.08", "C113": "H116 1.09, H115 1.09, H114 1.09, Ge110 1.97"}, "loewdin_charges_e": {"Ge3": 0.09, "Ge4": -0.02, "Ge110": 0.34, "B112": 0.23, "C113": -0.69, "mean of all atoms": 0.03}, "gap_eV": {"r²SCAN+rVV10": 0.51, "HSE06-D3(BJ)": 0.78}, "dipole_e_Å": 0.17}]}, "structures": {"about": "Positions in Å of the reacting groups and the atoms that hold them, with the vacuum along +z. The slab is periodic in its plane, so two bonded atoms may be printed a cell apart. The minima and saddles are r²SCAN+rVV10's.", "the path's start": "Ge2 9.31 0.10 18.03; Ge3 5.77 2.00 18.65; Ge4 12.61 2.01 18.02; Ge6 9.30 3.92 18.04; Ge13 13.77 -0.14 17.50; Ge14 6.86 0.11 17.51; Ge15 3.59 2.01 17.51; Ge16 10.39 2.01 16.86; Ge17 6.86 3.90 17.51; Ge18 13.77 4.15 17.50; Ge110 10.41 2.01 19.46; B112 5.77 2.00 20.98; C113 7.33 2.19 21.32; H114 7.76 3.12 20.95; H115 7.42 2.22 22.42; H116 7.96 1.36 20.98; C117 4.84 3.26 21.33; H118 5.24 4.22 20.99; H119 3.81 3.17 20.96; H120 4.76 3.32 22.42; C121 5.16 0.56 21.32; H122 5.14 0.47 22.42; H123 4.12 0.44 20.99; H124 5.75 -0.28 20.95", "the saddle": "Ge2 9.28 0.15 18.20; Ge3 5.77 2.01 18.43; Ge4 12.70 2.01 17.82; Ge6 9.28 3.87 18.16; Ge13 13.82 -0.16 17.48; Ge14 6.90 0.07 17.44; Ge15 3.54 2.01 17.48; Ge16 10.39 2.00 17.01; Ge17 6.90 3.95 17.44; Ge18 13.82 4.18 17.48; Ge110 9.81 2.04 19.95; B112 5.91 1.97 20.60; C113 7.82 2.18 20.94; H114 7.79 3.25 20.88; H115 7.91 1.70 21.91; H116 7.64 1.55 20.07; C117 5.22 3.25 21.25; H118 5.57 4.21 20.85; H119 4.13 3.22 21.10; H120 5.39 3.27 22.33; C121 5.51 0.55 21.18; H122 5.65 0.52 22.26; H123 4.45 0.35 21.00; H124 6.07 -0.30 20.75", "the path's end": "Ge2 9.38 0.20 18.13; Ge3 5.78 2.03 18.32; Ge4 12.47 2.01 18.12; Ge6 9.38 3.81 18.10; Ge13 13.72 -0.10 17.53; Ge14 6.95 0.05 17.50; Ge15 3.50 2.00 17.46; Ge16 10.39 2.00 16.78; Ge17 6.96 3.97 17.45; Ge18 13.72 4.11 17.53; Ge110 10.40 2.02 19.68; B112 5.78 2.08 20.40; C113 10.39 2.02 21.65; H114 10.89 2.92 22.01; H115 10.93 1.14 22.01; H116 9.37 2.00 22.01; C117 6.59 3.21 21.12; H118 7.46 3.59 20.59; H119 5.88 4.05 21.16; H120 6.85 2.97 22.15; C121 4.96 1.02 21.18; H122 4.83 1.25 22.24; H123 3.99 0.78 20.73; H124 5.54 0.08 21.12"}, "run_times": ["relaxations with the learned potential PET-MAD and D3(BJ) (111 atoms): 57 s on 8 vCPUs (AMD EPYC).", "search for the step's paths with the learned potential PET-MAD and D3(BJ) (124 atoms): 622 s on 16 vCPUs (Intel Xeon).", "r²SCAN+rVV10 relaxation in our DFT code, with the learned potential PET-MAD choosing the steps, 6 runs (111 to 124 atoms): 97 to 848 s each on 16 vCPUs (AMD EPYC, Intel Xeon).", "r²SCAN+rVV10 single point in our DFT code, with a search for lower electronic states, 9 runs (111 to 124 atoms): 331 to 925 s each on 16 vCPUs (AMD EPYC, AMD EPYC 9755, Intel Xeon, Intel Xeon 6975P-C).", "r²SCAN+rVV10 relaxation of a molecule in our DFT code, with the learned potential PET-MAD choosing the steps (13 atoms): 23 s on 8 vCPUs (AMD EPYC).", "r²SCAN+rVV10 single point of a molecule in our DFT code, with a search for lower electronic states (13 atoms): 23 s on 8 vCPUs (AMD EPYC).", "r²SCAN+rVV10 search for saddles and their ends in our DFT code, with the learned potential PET-MAD choosing the steps (124 atoms): 4,313 s on 16 vCPUs (Intel Xeon).", "rev-vdW-DF2 single point of a molecule in our DFT code, with a search for lower electronic states (13 atoms): 14 s on 8 vCPUs (AMD EPYC).", "RPBE single point of a molecule in our DFT code, with a search for lower electronic states (13 atoms): 8 s on 8 vCPUs (AMD EPYC).", "HSE06-D3(BJ) single point of a molecule in our DFT code, with a search for lower electronic states (13 atoms): 18 s on 8 vCPUs (AMD EPYC).", "rev-vdW-DF2 single point in our DFT code, with a search for lower electronic states, 2 runs (111 to 124 atoms): 415 to 1,041 s each on 16 vCPUs (Intel Xeon).", "RPBE single point in our DFT code, with a search for lower electronic states, 2 runs (111 to 124 atoms): 260 to 380 s each on 16 vCPUs (AMD EPYC, Intel Xeon).", "HSE06-D3(BJ) single point in our DFT code, with a search for lower electronic states (111 atoms): 1,882 s on 32 vCPUs (Intel Xeon).", "rev-vdW-DF2 single points on 3 structures in our DFT code, with a search for lower electronic states (124 atoms): 1,221 s on 16 vCPUs (AMD EPYC).", "RPBE single points on 3 structures in our DFT code, with a search for lower electronic states (124 atoms): 1,321 s on 16 vCPUs (Intel Xeon).", "HSE06-D3(BJ) single points on 3 structures in our DFT code, with a search for lower electronic states (124 atoms): 127 s on one H100.", "r²SCAN+rVV10 force constants by finite differences in our DFT code, 4 runs (111 to 124 atoms): 2,016 to 7,572 s each on 16 vCPUs (AMD EPYC, Intel Xeon).", "r²SCAN+rVV10 force constants by finite differences in our DFT code (13 atoms): 209 s on 8 vCPUs (AMD EPYC).", "search for the lowest product with the learned potential PET-MAD and D3(BJ) (124 atoms): 316 s on 16 vCPUs (Intel Xeon).", "HSE06-D3(BJ) single point in our DFT code, with a search for lower electronic states (124 atoms): 42 s on one H100."]}